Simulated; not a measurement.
{"formula": "Na6VO5Br", "space_group": "F-43m", "property": "Bader charges", "method": {"name": "r²SCAN, with Bader's analysis of the density", "program": "our DFT code", "known_error": "In our tests on over 100 crystals, our DFT code's and VASP's mean charges of an element differed by 0.01 e in the median, and by about 0.3 e at most, in perchlorates, where our DFT code's match a calculation with all the electrons."}, "notes": ["Sites are numbered by element in the order of the structure's list, and are given only where an element's atoms differ by 0.05 e or more.", "A Bader charge is not an oxidation state: in a salt it's usually smaller, and in an alloy it also counts how the atoms share the space.", "Our own script averages the atoms' charges, and gives any maximum of the density on a bond between two like atoms of a non-metal or metalloid to those atoms.", "The remaining notes are on the crystal's structure and ground state.", "In a chromate or an alkali metal's vanadate, the gap in r²SCAN can be too wide, as four were by 15 to 23% in our tests."], "values": {"mean_charges_e": {"Na": 0.86, "V": 2.23, "O": -1.3, "Br": -0.89}, "charges_of_unlike_sites_e": {"O1": -1.61, "O2": -1.23}, "mean_basin_volumes_Å3": {"Na": 9.6, "V": 7.6, "O": 20.9, "Br": 48.3}}, "structure": {"cell": {"a": 9.554}, "sites": [["Na", "24f", 0.2352, 0, 0], ["V", "4c", 0.25, 0.25, 0.25], ["O", "4a", 0, 0, 0], ["O", "16e", 0.3537, 0.3537, 0.3537], ["Br", "4d", 0.75, 0.75, 0.75]], "relaxed_in": "r²SCAN", "starting_structure": "a calculated one, made by putting other elements into a structure from the Materials Project or the Crystallography Open Database and relaxing it with the learned potential PET-OMat"}, "ground_state": {"method": "r²SCAN", "program": "our DFT code", "energy_above_hull_meV_per_atom": 5, "magnetic_order": "none"}, "run_times": {"this_property": ["Our DFT code, r²SCAN single point with Bader charges (13 atoms, 6×6×6 k-mesh): 13 s on 4 vCPUs (Intel Xeon)."]}}